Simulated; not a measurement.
{"formula": "CuGaI3Cl", "space_group": "P1", "property": "orbital make-up of the electronic states", "method": {"name": "r²SCAN+rVV10, with Löwdin's projections of the states", "program": "our DFT code", "known_error": "In our tests on 61 crystals, our DFT code and VASP agreed within 0.05 eV on a centre and 1 point on a share nine times in ten, but another choice of orbitals often changes a share by 10 to 60% of itself, and typically moves a centre by 0.1 eV, or by 0.3 for an early metal's d and 0.7 for a metal's p."}, "notes": ["Our DFT code projects the states on free atoms' orbitals, made orthogonal by Löwdin's method, and our own script averages over energy, so counts and shares are approximate.", "A shell's centre is the mean energy of the middle 80% of its filled states, over all its element's atoms, and its marks are the means around their 10% and 90% points. Its count includes its share of the bonds, so a formally empty shell has one too.", "The shares of the highest filled and the lowest empty state are means over any states that are degenerate with them. Those within 0.3 eV can differ, since a flatter band nearby can outweigh that state.", "The rest of the states lies in shells that aren't named, such as most elements' outer s, or in no orbital, as between the atoms. Most metals' empty p shells aren't projected on, so their neighbours' counts and shares take in part of that weight.", "These states are calculated without spin–orbit coupling, which would split I 5p.", "The remaining notes are on the crystal's structure and ground state.", "r²SCAN binds monovalent Cu in halides too weakly against divalent Cu and the metal, by 0.3 to 0.5 eV for each Cu atom in our tests against measurement. So it makes the real CuCl, CuBr and CuI unstable, and halides with less Cu too stable.", "r²SCAN+rVV10 puts Cu's and Ag's filled d levels too high, so such a compound's gap is typically 1 to 2 eV too narrow, and can close."], "structure": {"cell": {"a": 5.875, "b": 6.075, "c": 6.917, "alpha": 64.12, "beta": 65.94, "gamma": 89.56}, "sites": [["Cu", "1a", 0, 0, 0], ["Ga", "1a", 0.7654, 0.2469, 0.5137], ["I", "1a", 0.1458, 0.1389, 0.2426], ["I", "1a", 0.3926, 0.8694, 0.7634], ["I", "1a", 0.6235, 0.6208, 0.2643], ["Cl", "1a", 0.8738, 0.3303, 0.753]], "relaxed_in": "r²SCAN+rVV10", "starting_structure": "a calculated one from the Open Quantum Materials Database"}, "values": {"filled_shells": {"Cu 3d": {"electrons_per_atom": 9.8, "centre_eV": -0.84, "lower_mark_eV": -2.6, "upper_mark_eV": -0.2}, "Ga 4s": {"electrons_per_atom": 1.1, "centre_eV": -7.86, "lower_mark_eV": -14.1, "upper_mark_eV": -4.7}, "Ga 4p": {"electrons_per_atom": 1.7, "centre_eV": null, "lower_mark_eV": null, "upper_mark_eV": -2.2}, "I 5p": {"electrons_per_atom": 5.2, "centre_eV": -2.52, "lower_mark_eV": -4.6, "upper_mark_eV": -0.6}, "Cl 3p": {"electrons_per_atom": 5.4, "centre_eV": -3.81, "lower_mark_eV": -5.8, "upper_mark_eV": -2.0}}, "shares_within_0.3_eV_of_the_valence_band_top_percent": {"Cu 3d": 61, "I 5p": 32, "Cl 3p": 4, "Ga 4p": 1, "the rest": 2}, "shares_within_0.3_eV_of_the_conduction_band_bottom_percent": {"Ga 4s": 40, "I 5p": 39, "Cl 3p": 7, "Cu 3d": 2, "Ga 4p": 1, "the rest": 11}, "shares_of_the_highest_filled_state_percent": {"Cu 3d": 52, "I 5p": 41, "Cl 3p": 5, "Ga 4p": 1, "the rest": 1}, "shares_of_the_lowest_empty_state_percent": {"Ga 4s": 41, "I 5p": 39, "Cl 3p": 6, "Cu 3d": 2, "the rest": 12}}, "ground_state": {"method": "r²SCAN+rVV10", "program": "our DFT code", "energy_above_hull_meV_per_atom": 14, "magnetic_order": "none"}, "notes_on_the_results": {"notes": ["Part of Ga 4p lies far down, among the s bands, which pull its lower mark down to −14.0 eV, and can pull its centre too, which comes out at −6.38 eV, so neither is given as a value.", "Energies are from the valence-band top, and states are counted down to −12 eV, or −17 for Ga 4s, Ga 4p, I 5p and Cl 3p. A shell may have gaps between its marks, so its centre is a mean and needn't be a level. Weight in a distant band can pull a mark far out, and the centre too."]}, "run_times": {"this_property": ["Our DFT code, r²SCAN+rVV10 single point with density of states (6 atoms, 5×5×5 k-mesh, 1,210-point k-mesh for the density of states): 80 s on 16 vCPUs (Intel Xeon)."]}}